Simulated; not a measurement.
{"formula": "Rb2C2", "space_group": "Pnma", "property": "spin–orbit splittings at the band edges", "method": {"name": "r²SCAN with spin–orbit coupling", "program": "dft", "known_error": "In our tests on 11 semiconductors with no atom heavier than tellurium, r²SCAN's split-off energies were typically 5% under the measured ones (in Carrier and Wei, arXiv:cond-mat/0403409), while its gaps are usually too narrow, and its spin splittings have had only one test against measurement (Sakano et al., arXiv:1205.3005)."}, "notes": ["The bands, and so the gap, were made self-consistent with spin–orbit coupling, with no atom moved.", "The crystal has an inversion, which with time reversal keeps every level twofold, so no band's spins are split.", "Coordinates of k are in the reciprocal axes of the conventional cell.", "The remaining notes are on the crystal's structure and ground state.", "The gap in r²SCAN is typically 20 to 30% too narrow, by our tests."], "structure": {"cell": {"a": 9.345, "b": 4.759, "c": 9.757}, "sites": [["Rb", "4c", 0.0116, 0.25, 0.1713], ["Rb", "4c", 0.1623, 0.25, 0.5731], ["C", "4c", 0.2091, 0.25, 0.9086], ["C", "4c", 0.3312, 0.25, 0.8539]], "relaxed_in": "r²SCAN", "starting_structure": "a calculated one from the Materials Project"}, "values": {"r²SCAN_gap_without_the_coupling_eV": 3.99, "r²SCAN_gap_with_the_coupling_eV": 3.99, "valence_top_at": "Γ", "conduction_bottom_at": "zone-boundary point k = (0, 0.5, 0.5)", "valence_spin_splitting_meV": 0, "valence_spin_splitting_coefficient_α_eV_Å": 0, "conduction_spin_splitting_meV": 0, "conduction_spin_splitting_coefficient_α_eV_Å": 0}, "ground_state": {"method": "r²SCAN", "program": "dft", "energy_above_hull_meV_per_atom": 217, "magnetic_order": "none"}, "notes_on_the_results": {"notes": ["Without the coupling, neither edge is a threefold level that lies clear of the other bands, so no split-off energy is given."]}, "run_times": {"this_property": ["r²SCAN+SOC single point with band energies (16 atoms, 24 k-points, with a search for the band edges over many further k-points): 11 s on 16 vCPUs (AMD EPYC)."]}}